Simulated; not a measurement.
{"formula": "Y2Rh2Ge", "space_group": "C2/c", "property": "Bader charges", "method": {"name": "r²SCAN, with Bader's analysis of the density", "program": "our DFT code", "known_error": "In our tests on over 100 crystals, our DFT code's and VASP's mean charges of an element differed by 0.01 e in the median, and by about 0.3 e at most, in perchlorates, where our DFT code's match a calculation with all the electrons."}, "notes": ["A Bader charge is not an oxidation state: in a salt it's usually smaller, and in an alloy it also counts how the atoms share the space.", "Our own script averages the atoms' charges, and gives any maximum of the density on a bond between two like atoms of a non-metal or metalloid to those atoms.", "Electrons between the atoms, as in an electride, count as an atom's unless the density has a maximum there."], "structure": {"cell": {"a": 9.912, "b": 5.386, "c": 7.635, "beta": 103.61}, "sites": [["Y", "8f", 0.1479, 0.1462, 0.1493], ["Rh", "8f", 0.1307, 0.368, 0.5018], ["Ge", "4e", 0, 0.6471, 0.25]], "relaxed_in": "r²SCAN", "starting_structure": "a calculated one from the Alexandria database"}, "values": {"mean_charges_e": {"Y": 1.64, "Rh": -1.37, "Ge": -0.54}, "mean_basin_volumes_Å3": {"Y": 15.7, "Rh": 23.4, "Ge": 21.0}}, "ground_state": {"method": "r²SCAN", "program": "our DFT code", "energy_above_hull_meV_per_atom": 42, "magnetic_order": "none"}, "run_times": {"this_property": ["Our DFT code, r²SCAN single point with Bader charges (10 atoms, 480 k-points): 16 s on 16 vCPUs (AMD EPYC)."]}}